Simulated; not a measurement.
{"formula": "Ba4Ru3O10", "space_group": "Cmce", "property": "the elastic constants, and the bulk, shear and Young's moduli, in a hybrid", "method": {"name": "small strains in a hybrid, starting from the crystal as relaxed in B3LYP", "program": "dft", "run_in": "B3LYP", "as_run": ["The DFT code strained the relaxed crystal in B3LYP. Its stresses aren't corrected for its coarse k-mesh, since we make no such correction for a magnetic insulator."], "in_general": "The crystal is strained slightly along each independent direction, in the hybrid that relaxed it and its own magnetic order. Each cell's atoms are relaxed on a coarse k-mesh, and r²SCAN's change of stress on a fine one corrects for that, except in a magnetic or correlated insulator, or where a strain nearly closes r²SCAN's gap. The moduli are Hill's means at 0 K. The DFT code relaxes the crystal and each strained cell's atoms, and gives the stresses. Our own scripts combine them and fit the constants."}, "notes": ["The DFT code strained the relaxed crystal in B3LYP. Its stresses aren't corrected for its coarse k-mesh, since we make no such correction for a magnetic insulator."], "structure": {"cell": {"a": 5.857, "b": 13.353, "c": 13.282}, "sites": [["Ba", "8f", 0, 0.0371, 0.3611], ["Ba", "8f", 0, 0.2399, 0.1103], ["Ru", "4a", 0, 0, 0], ["Ru", "8f", 0, 0.1221, 0.8508], ["O", "8e", 0.25, 0.3816, 0.25], ["O", "8f", 0, 0.0354, 0.1519], ["O", "8f", 0, 0.2348, 0.3518], ["O", "16g", 0.2293, 0.1111, 0.9614]], "relaxed_in": "B3LYP", "starting_structure": "a calculated one from the Materials Project"}, "values": {"bulk_modulus_in_GPa": 99, "shear_modulus_in_GPa": 44, "Young's_modulus_in_GPa": 115}, "notes_on_the_results": {"notes": ["Elastic constants in GPa (atoms relaxed under strains of about 1%, x along a and y in the plane of a and b): C₁₁ = 173, C₁₂ = 72.1, C₁₃ = 60.0, C₂₂ = 177, C₂₃ = 74.5, C₃₃ = 138, C₄₄ = 50.4, C₅₅ = 37.4, C₆₆ = 40.0.", "A polycrystal, by Hill's mean: bulk modulus 99.2 GPa, shear modulus 43.9 GPa, Young's modulus 115 GPa, Poisson's ratio 0.31."]}, "run_times": {"this_calculation": ["B3LYP relaxation in a fixed cell for the elastic constants, 7 runs (34 atoms, 12 k-points, spin-polarised): from 2.8 min (6 steps) to 9.9 min (7 steps) on 16 vCPUs, summing to 46 min."]}}